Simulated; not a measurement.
{"formula": "Hg3Se2S", "space_group": "Cc", "property": "lattice thermal conductivity", "of": {"temperature_K": 600}, "method": {"name": "the phonons' Boltzmann equation with three-phonon, four-phonon and isotope scattering but none by electrons, and wave-like tunnelling between branches, on forces from r²SCAN+rVV10", "program": "The DFT code, phono3py 4.13 and FourPhonon 1.3, with our own scripts for the force constants", "known_error": "In our tests near 300 K, some in PBEsol, crystals that were too anharmonic for this method or had imaginary modes came out at 0.3 to 4 times the measured value."}, "notes": ["Se and S are ordered here on sites with like surroundings, over which a real sample may mix them at random. The conductivity is the ordered model's. Scattering by disorder is left out, so the disordered alloy's may be several times lower, above all where it mixes unlike masses.", "An element's sites are numbered in the order in which the structure lists them.", "The supercells' electrons are smeared by 0.2 eV, which weakens any anomaly that comes from the Fermi surface.", "Wavevectors q are in the reciprocal axes of the conventional cell. After ≡ comes the shortest equivalent one.", "The values leave out spin–orbit coupling."], "caution": "Some of these results are doubtful; see the notes after them.", "structure": {"cell": {"a": 7.42, "b": 12.857, "c": 7.419, "beta": 109.44}, "sites": [["Hg", "4a", 0, 0.0778, 0], ["Hg", "4a", 0.0017, 0.2431, 0.5148], ["Hg", "4a", 0.0131, 0.4165, 0.0179], ["Se", "4a", 0.3795, 0.0848, 0.1369], ["Se", "4a", 0.3805, 0.2529, 0.6354], ["S", "4a", 0.3791, 0.4192, 0.1351]], "relaxed_in": "r²SCAN+rVV10", "starting_structure": "a calculated one from the Alexandria database"}, "values": {"conductivity_W_per_m_K": null}, "ground_state": {"method": "r²SCAN+rVV10", "program": "dft", "energy_above_hull_meV_per_atom": 32, "magnetic_order": "none"}, "notes_on_the_results": {"notes": ["The conductivity isn't settled, since in displacements as large as thermal motion's at 600 K the cubic forces are 39.3% of the harmonic ones, and we trust force constants of the lattice at rest only up to 30%. The fitted force constants give no imaginary phonon.", "Its phonons' widths are on average 71.0% of their frequencies, counting none as over 100%, where we trust this perturbation theory only up to 8%. Without four-phonon scattering, whose calculated rates are unsure once they are so high, the mean width would be 19.0%. The solution itself came to 0.37 W/(m K), as a mean over directions. That and the figures below may be far off, and count as no values. In our tests, crystals that were too anharmonic mostly came out at 0.4 to 0.9 times their measured conductivities, but CuI at 4 times. The force constants were fitted to the forces in 142 randomly displaced supercells, without the long-range forces of Born charges, which need a gap.", "By direction, the solution came to 0.37 W/(m K) along a, 0.38 along b and 0.37 along c.", "In r²SCAN+rVV10 the crystal has no gap, or one of under 0.1 eV. Heat that electrons carry, which is most of a good metal's, is left out, and so is their scattering of phonons. In our test, InAs, InSb and black phosphorus, whose calculated gaps are under 0.1 eV, came within 13% of their measured conductivities. Cu, TiC and θ-TaN came within 15% of the lattice's part in published calculations that have that scattering, but W was 4 times as high. Al was about 2 to 3.5 times as high as published even without it. TiN, HfN, TaC and NbC, which were checked for their high values, were 4 to 9 times as high as published lattice parts.", "The heat capacity is 1.47 MJ/(m³ K). In displacements as large as classical thermal motion's, the cubic forces are 39% of the harmonic ones. The strongest bonds set that figure, which says little of a loosely held atom. Over all the modes, most of which carry little heat, the phonons' widths are on average 71.0% of their frequencies, and would be 19.0% without four-phonon scattering. Four-phonon collisions make 65% of the scattering of those that carry the heat.", "Half of the heat is carried by phonons below 63 cm⁻¹, and nine tenths below 87, in a spectrum that reaches 266 and whose widest gap runs from 179 to 230. Half is carried by free paths of over 0.66 nm, in modes that hold 2.1% of the heat capacity. Half is carried by phonons that are faster than 1.5 km/s, and half by those that live longer than 0.46 ps. These medians follow whichever modes still carry the heat, so more scattering can raise them.", "By frequency, in steps of 10 cm⁻¹ from zero, the shares of the heat are 6, 5, 4, 3, 10, 16, 18, 16, 14 and 2%, with 5% above 100. By branch, counted from the lowest at each wavevector, the first 6 carry 5, 4, 0, 1, 0 and 1%, and the other 30 together 89%.", "These are the 8 modes with the largest shares of the heat on this mesh of 810 wavevectors, each with its number of equivalent wavevectors, its frequency, speed and lifetime, and their joint share: branch 2 at q = (0, 0, 1/9), ×2, 6 cm⁻¹, 1.1 km/s, 4.0 ps, 0.7%; branch 13 at q = (1/9, 3/5, −1/9), ×4, 49 cm⁻¹, 2.5 km/s, 0.65 ps, 0.7%; branch 1 at q = (1/9, 1/5, 0), ×4, 8 cm⁻¹, 1.4 km/s, 1.5 ps, 0.7%; branch 1 at q = (0, 1/5, 1/9), ×4, 8 cm⁻¹, 1.4 km/s, 1.6 ps, 0.7%; branch 1 at q = (1/9, 0, 0), ×2, 4 cm⁻¹, 1.3 km/s, 3.0 ps, 0.7%; branch 13 at q = (1/9, 3/5, −2/9), ×4, 53 cm⁻¹, 2.4 km/s, 0.65 ps, 0.6%; branch 13 at q = (2/9, 3/5, −1/9), ×4, 53 cm⁻¹, 2.4 km/s, 0.65 ps, 0.6%; branch 13 at q = (2/9, 3/5, 2/9), ×4, 61 cm⁻¹, 2.1 km/s, 0.77 ps, 0.6%. The modes nearest Γ also stand for the longer waves that the mesh misses, so their shares, and those of the lowest frequencies, depend on the mesh. The four-phonon rates are sampled at random, so the lifetime and share of a mode that is scattered mostly that way can be far off.", "It would be 35% higher without four-phonon scattering, the same with one isotope of each element, and the same by relaxation times, which treat every collision as resisting the flow. Tunnelling between modes gives 89% of it, or 0.33 W/(m K), which is left out of the shares of the heat above. In grains of 100 nm, whose walls scatter every phonon, it is 0.37 W/(m K), or 100% as much. That includes 0.33 W/(m K) of tunnelling, which was calculated again with the walls' scattering added to the modes' widths. Of the heat in those grains, tunnelling aside, half is carried below 63 cm⁻¹ and nine tenths below 87, and the lowest three branches carry 10%. Tunnelling isn't calculated again for the mean values without four-phonon scattering and with one isotope of each element, but is held at 0.33 W/(m K).", "By the fitted force constants, the lowest optical mode at Γ is 16 cm⁻¹, with 86% of its kinetic energy on Hg (53% on Hg2 and 20% on Hg3) and 13% on Se; and the lowest mode of the waves that double the cell, at the zone-boundary point q = (1, 0, 0) ≡ (0, 1, 0), is 7 cm⁻¹, moving the atoms mostly along b, with 88% of its kinetic energy on Hg (33% on Hg1 and 31% on Hg2) and 11% on Se. Under 40 cm⁻¹ the fit can be off by tens of cm⁻¹, and can hide a weak instability. A mode can be low because its atoms are heavy, so these shares needn't show which atom is held most loosely.", "At 600 K its phonons are strongly damped. Heat then also shifts their frequencies, which is left out, and can change the value by a third or more. This cell is nearly made up of copies of a smaller one, whose branches it folds together, so tunnelling's share isn't settled. In our test, on structures that a learned potential relaxed and with its forces, practically pure MgO, Si and AlN in cells of 16 to 64 atoms got 11 to 25% less conductivity than in their own cells, and up to 22% of it counted as tunnelling, against under 1%.", "Its harmonic spectrum, by frozen waves, leaves it unsettled whether any mode is imaginary.", "The remaining notes are on the crystal's structure and ground state.", "The ground state's bands, in r²SCAN+rVV10, touch or overlap only slightly, and that functional can close a real gap."]}, "run_times": {"this_property": ["Drawing of randomly displaced supercells: 1 s on 4 vCPUs (Intel Xeon).", "r²SCAN+rVV10 single point, 146 runs: from 21 s (36 atoms, 24 k-points) to 2.0 min (60 atoms, 24 k-points) on 16 vCPUs (AMD EPYC), summing to 2.0 h.", "phono3py and FourPhonon, phonon Boltzmann transport with three-phonon scattering and randomly sampled four-phonon processes, after a fit of force constants to given forces (12 atoms, 810 three-phonon q-points): 8.0 min on 16 vCPUs (AMD EPYC).", "Together these used 35 vCPU-hours."]}}